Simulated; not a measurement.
{"subject": "A step of wet etching: the Ge–O bond of Ge(OH)₃–OSiH₃, attacked in water by F⁻, with 2 further water molecules", "context": "The cluster is a free molecule that stands for one site of SiGe's oxide, with no lattice to hold it. The etchant is met in ammonium fluoride and buffered HF. Clusters and etchants are crossed systematically, so this needn't be a workable etch, and one step's rate isn't a film's etch rate.", "cluster_smiles": "[OH][Ge:1]([OH])([OH])[O:2][SiH3]", "etchant_smiles": "[F-:3]", "numbered_atoms": "1 is the centre, 2 leaves it, and 3 or an atom like it attacks. Protons on N, O, S and halogens are free to move, so the names are of the starting forms.", "total_charge": -1, "method": {"search": "A learned potential (OrbMol-v2), with a correction for the solvent that we fitted to DFT, searched at random for the complexes, intermediates and saddles, with protons passing directly or by way of the other molecules. It kept only paths on which the named etchant breaks the named bond, though a water may bind the centre too, and which leave the cluster's other bonds whole. So an attack by another of the molecules, on another bond or on a capping group may be faster. Most of that search ran on a quicker network that we taught to copy the potential, which then refined the lowest. All structures are closed shells, so no path by way of radicals, or of the solid's own electrons and holes, was searched.", "structures_and_vibrations": "B3LYP-D4 in PySCF, in a C-PCM continuum of water with SMD's radii (but at least 2 Å for metals), then converged the lowest candidates, followed each saddle downhill to both its ends by relaxations in short steps, and gave the vibrations, by differences of its forces. Its basis is def2-SVP on H to F, and def2-TZVP on heavier atoms without the main groups' f functions, with diffuse functions on N, chalcogens and halogens. Every structure, vibration and energy here is from DFT or beyond. ", "energies": "Final energies are single points by PySCF, in the def2-TZVPD basis with density fitting, in SMD's continuum of water at 25 °C, with SMD18's radii for Br and I and at least 2 Å for each metal. Elements past Kr have def2's scalar-relativistic core potentials, and there is no other relativity, no spin–orbit coupling and no counterpoise correction. The second continuum is C-PCM, with 1.2 times the van der Waals radii (1.32 Å for H, and at least 2.4 Å for metals) and no surface tensions. The values in a vacuum are on the same structures. There most ions with two or more negative charges don't bind their last electrons, which only the basis holds in. CCSD(T) is a composite estimate of its basis limit in a vacuum, with ωB97M-V's solvation energy added: Hartree–Fock in quadruple zeta, MP2's correlation extrapolated from triple and quadruple zeta (both by PySCF), and Psi4's DLPNO-CCSD(T) less its local MP2 in triple zeta, with its normal cut-offs, but for a tight one on pairs and looser ones on triples. The bases are jun-cc-pV(n+d)Z for H, B to F and Al to Cl, cc-pwCVnZ for the d block, and aug-cc-pwCVnZ less its highest diffuse shell for the heavier p block, with core potentials from Cu on. The d block's outer cores and the heavier p block's d shells are correlated, and other cores are frozen. On 14 small reactions of ours, the local approximation was 0.014 eV (0.6% of their mean size) from canonical CCSD(T) on average, and at most 0.04 eV (3%), and bound every complex a little too weakly.", "charges_and_bond_orders": "Charges, Wiberg's bond orders (both in intrinsic atomic orbitals) and frontier levels are ωB97M-V's in SMD. Atoms are numbered by their lines in that point's own structure, and angles are in degrees.", "free_energies": "A free energy adds to each method's energy the zero-point and thermal terms of a rigid rotor and harmonic oscillator, with Grimme's free-rotor entropy for soft modes, at 1 mol/L. Each state is the lowest arrangement that was found for it, with no symmetry number or entropy of conformers, so values are for one bond. Changes of conformer and of hydrogen bonds, the moves of protons away from an intermediate's centre or within the reactants' and products' complexes, and a metal's uptake of water are all taken to be fast.", "barriers_and_rates": "The barrier is the largest rise in free energy along the path, from the separate reactants, their complex, or any intermediate that is reached before that rise's top. B3LYP-D4, with estimated thermal terms, judges which minima off the path are so reached. But where such a minimum seemed deep enough to raise the barrier, and its way in lay within about 30 kJ/mol of that top, ωB97M-V at 25 °C settles it for all methods. Every method's barrier is along the path that is lowest by ωB97M-V, which needn't be its own lowest. Rates are Eyring's, with no tunnelling or recrossing. The continuum is that of pure water at 25 °C at every temperature, which is a rough stand-in for a hot or concentrated bath, and its own entropy is counted in the energy. Bringing molecules together costs a gas's entropy here, so a barrier from the separate reactants probably grows too fast with temperature, by roughly 15 kJ/mol in 100 K, and these rates give no reliable activation energy."}, "known_errors": "These calculations missed their check against measurements, in every method. On 31 measured rates of molecules in water, ωB97M-V's barriers are 13 kJ/mol (17%) off on average, which is over a hundredfold in rate. It orders 49 of 53 clearly different pairs of molecules' rates rightly, but its differences are about as far off as the measured ones are large. Against 19 etch rates of Si, Ge and their compounds, each taken as one site's barrier, it's 27 kJ/mol (30%) off, and orders only 16 of 21 clear pairs rightly, so it doesn't predict selectivities. Its 22 activation energies are 30 kJ/mol (51%) too low on average. No molecule tested an oxidation, fluoride's attack on Si, or any bond of Si or Ge but Si–O, and nothing tested HfO₂, ZrO₂, a low-k film or any III–V compound but AlN. In our own tests, three new searches in place of the one, with an earlier and less thorough way of following them up, moved 102 barriers by 4 kJ/mol (6%) on average, 13 of them by over 10, and by at most 26. Converging and vibrating the structures again in a triple-zeta basis on every atom moved 21 smaller cases' barriers by 1.2 kJ/mol (1.4%) on average, and by at most 4. The forces leave out the grid's response. Adding it, on a finer grid, moved 34 structures' free energies by 0.3 kJ/mol on average (0.4% of a typical barrier), and by at most 3.", "separate_reactants": {"about": "The zero of every level is the cluster alone at 1 mol/L, and the etchant together with its waters at 1 mol/L, each in the continuum.", "cluster": {"centre": "Ge2", "centre's_charge": 1.8, "centre's_neighbours": [{"atoms": "Ge2–O5", "group": "O(Si), which leaves", "length_ang": 1.762, "bond_order": 0.74, "charge": -0.98, "hydrogen_bonds_accepted": 0}, {"atoms": "Ge2–O1", "group": "OH", "length_ang": 1.772, "bond_order": 0.78, "charge": -0.86, "hydrogen_bonds_accepted": 0, "angle_from_the_leaving_atom": 102}, {"atoms": "Ge2–O3", "group": "OH", "length_ang": 1.771, "bond_order": 0.78, "charge": -0.87, "hydrogen_bonds_accepted": 0, "angle_from_the_leaving_atom": 113}, {"atoms": "Ge2–O4", "group": "OH", "length_ang": 1.771, "bond_order": 0.78, "charge": -0.87, "hydrogen_bonds_accepted": 0, "angle_from_the_leaving_atom": 112}], "highest_filled_eV": -11.138, "lowest_empty_eV": 0.47, "imaginary_modes_counted_as_real_per_cm": ["2i"]}, "etchant_with_its_waters": {"molecules": "F⁻ + 2 H₂O", "highest_filled_eV": -10.877, "imaginary_modes_counted_as_real_per_cm": ["32i"]}}, "mechanism": "associative: the centre takes a new group, and the bond breaks afterwards", "lowest_path_found": [{"point": "the reactants' complex", "molecules": "GeSiH₆O₄ + F⁻ + 2 H₂O", "free_energy_at_25_C_kJ_per_mol": {"ωB97M-V": 2.4, "PBE0-D3(BJ)": -1.6, "r²SCAN-D4": -7.9, "LC-ωPBE-D3(BJ)": 7.5, "CCSD(T)": 3.2, "ωB97M-V in C-PCM": -6.7}, "energy_without_thermal_terms_by_ωB97M-V_kJ_per_mol": -69.5, "centre": "Ge2", "centre's_charge": 1.77, "centre's_neighbours": [{"atoms": "Ge2–O5", "group": "O(Si), which leaves", "length_ang": 1.766, "bond_order": 0.74, "charge": -0.98, "hydrogen_bonds_accepted": 0}, {"atoms": "Ge2–O1", "group": "OH", "length_ang": 1.772, "bond_order": 0.78, "charge": -0.9, "hydrogen_bonds_accepted": 0, "angle_from_the_leaving_atom": 105}, {"atoms": "Ge2–O3", "group": "OH", "length_ang": 1.769, "bond_order": 0.8, "charge": -0.91, "hydrogen_bonds_accepted": 0, "angle_from_the_leaving_atom": 108}, {"atoms": "Ge2–O4", "group": "OH", "length_ang": 1.775, "bond_order": 0.77, "charge": -0.91, "hydrogen_bonds_accepted": 0, "angle_from_the_leaving_atom": 106}]}, {"point": "saddle 1", "what": "Between the two ends of its descents, Ge2–F7 forms.", "unstable_mode_per_cm": "117i", "that_mode_mostly_changes": ["Ge2–F7"], "free_energy_at_25_C_kJ_per_mol": {"ωB97M-V": 8.7, "PBE0-D3(BJ)": 12.3, "r²SCAN-D4": 0.3, "LC-ωPBE-D3(BJ)": 18.6, "CCSD(T)": 14.7, "ωB97M-V in C-PCM": -2.0}, "energy_without_thermal_terms_by_ωB97M-V_kJ_per_mol": -60.8, "centre": "Ge2", "centre's_charge": 1.75, "centre's_neighbours": [{"atoms": "Ge2–O5", "group": "O(Si), which leaves", "length_ang": 1.793, "bond_order": 0.68, "charge": -1.0, "hydrogen_bonds_accepted": 0}, {"atoms": "Ge2–O1", "group": "OH", "length_ang": 1.774, "bond_order": 0.78, "charge": -0.89, "hydrogen_bonds_accepted": 0, "angle_from_the_leaving_atom": 99}, {"atoms": "Ge2–O3", "group": "OH", "length_ang": 1.784, "bond_order": 0.76, "charge": -0.89, "hydrogen_bonds_accepted": 0, "angle_from_the_leaving_atom": 99}, {"atoms": "Ge2–O4", "group": "OH", "length_ang": 1.776, "bond_order": 0.77, "charge": -0.89, "hydrogen_bonds_accepted": 0, "angle_from_the_leaving_atom": 100}, {"atoms": "Ge2–F7", "group": "F", "length_ang": 2.498, "bond_order": 0.14, "charge": -0.68, "hydrogen_bonds_accepted": 2, "angle_from_the_leaving_atom": 172}]}, {"point": "intermediate 1", "what": "an adduct", "molecules": "GeSiH₆O₄F⁻ + 2 H₂O", "free_energy_at_25_C_kJ_per_mol": {"ωB97M-V": -13.3, "PBE0-D3(BJ)": -5.3, "r²SCAN-D4": -18.4, "LC-ωPBE-D3(BJ)": -2.2, "CCSD(T)": -2.9, "ωB97M-V in C-PCM": -22.4}, "energy_without_thermal_terms_by_ωB97M-V_kJ_per_mol": -86.8, "centre": "Ge2", "centre's_charge": 1.75, "centre's_neighbours": [{"atoms": "Ge2–O5", "group": "O(Si), which leaves", "length_ang": 1.867, "bond_order": 0.56, "charge": -0.99, "hydrogen_bonds_accepted": 1}, {"atoms": "Ge2–O1", "group": "OH", "length_ang": 1.814, "bond_order": 0.69, "charge": -0.86, "hydrogen_bonds_accepted": 1, "angle_from_the_leaving_atom": 91}, {"atoms": "Ge2–O3", "group": "OH", "length_ang": 1.803, "bond_order": 0.72, "charge": -0.89, "hydrogen_bonds_accepted": 0, "angle_from_the_leaving_atom": 90}, {"atoms": "Ge2–O4", "group": "OH", "length_ang": 1.807, "bond_order": 0.71, "charge": -0.88, "hydrogen_bonds_accepted": 0, "angle_from_the_leaving_atom": 91}, {"atoms": "Ge2–F7", "group": "F", "length_ang": 1.897, "bond_order": 0.46, "charge": -0.66, "hydrogen_bonds_accepted": 0, "angle_from_the_leaving_atom": 179}]}, {"point": "saddle 2", "what": "Between the two ends of its descents, Ge2–O5 breaks.", "unstable_mode_per_cm": "94i", "that_mode_mostly_changes": ["Ge2–O5"], "free_energy_at_25_C_kJ_per_mol": {"ωB97M-V": 43.9, "PBE0-D3(BJ)": 41.7, "r²SCAN-D4": 29.0, "LC-ωPBE-D3(BJ)": 53.6, "CCSD(T)": 47.7, "ωB97M-V in C-PCM": 31.2}, "energy_without_thermal_terms_by_ωB97M-V_kJ_per_mol": -27.8, "centre": "Ge2", "centre's_charge": 1.8, "centre's_neighbours": [{"atoms": "Ge2–O5", "group": "O(Si), which leaves", "length_ang": 2.733, "bond_order": 0.1, "charge": -1.05, "hydrogen_bonds_accepted": 2}, {"atoms": "Ge2–O1", "group": "OH", "length_ang": 1.765, "bond_order": 0.8, "charge": -0.89, "hydrogen_bonds_accepted": 0, "angle_from_the_leaving_atom": 84}, {"atoms": "Ge2–O3", "group": "OH", "length_ang": 1.773, "bond_order": 0.77, "charge": -0.87, "hydrogen_bonds_accepted": 0, "angle_from_the_leaving_atom": 73}, {"atoms": "Ge2–O4", "group": "OH", "length_ang": 1.762, "bond_order": 0.81, "charge": -0.89, "hydrogen_bonds_accepted": 0, "angle_from_the_leaving_atom": 86}, {"atoms": "Ge2–F7", "group": "F", "length_ang": 1.779, "bond_order": 0.59, "charge": -0.6, "hydrogen_bonds_accepted": 0, "angle_from_the_leaving_atom": 171}]}, {"point": "the products' complex", "molecules": "GeH₄O₄F⁻ + SiH₄O + H₂O", "free_energy_at_25_C_kJ_per_mol": {"ωB97M-V": 0.0, "PBE0-D3(BJ)": 6.0, "r²SCAN-D4": -7.3, "LC-ωPBE-D3(BJ)": 10.5, "CCSD(T)": 11.5, "ωB97M-V in C-PCM": -9.2}, "energy_without_thermal_terms_by_ωB97M-V_kJ_per_mol": -72.5, "centre": "Ge2", "centre's_charge": 1.75, "centre's_neighbours": [{"atoms": "Ge2–O5", "group": "OH(Si), which leaves", "length_ang": 3.808, "bond_order": 0, "charge": -0.93, "hydrogen_bonds_accepted": 1}, {"atoms": "Ge2–O1", "group": "OH", "length_ang": 1.818, "bond_order": 0.68, "charge": -0.86, "hydrogen_bonds_accepted": 1}, {"atoms": "Ge2–O3", "group": "OH", "length_ang": 1.809, "bond_order": 0.71, "charge": -0.9, "hydrogen_bonds_accepted": 0}, {"atoms": "Ge2–O4", "group": "OH", "length_ang": 1.804, "bond_order": 0.72, "charge": -0.88, "hydrogen_bonds_accepted": 0}, {"atoms": "Ge2–F7", "group": "F", "length_ang": 1.9, "bond_order": 0.45, "charge": -0.67, "hydrogen_bonds_accepted": 0}, {"atoms": "Ge2–O9", "group": "OH", "length_ang": 1.868, "bond_order": 0.58, "charge": -0.87, "hydrogen_bonds_accepted": 1}]}], "barrier": {"at_25_C_kJ_per_mol": {"ωB97M-V": 57.1, "PBE0-D3(BJ)": 47.0, "r²SCAN-D4": 47.4, "LC-ωPBE-D3(BJ)": 55.9, "CCSD(T)": 50.6, "ωB97M-V in C-PCM": 53.6}, "range_over_the_methods_kJ_per_mol": 10.1, "that_range_as_percent_of_ωB97M-V's_barrier": 18, "by_ωB97M-V_it_runs": "from intermediate 1 to saddle 2", "its_parts_by_ωB97M-V_kJ_per_mol": {"energy_in_a_vacuum": 47.4, "the_continuum": 11.6, "zero_point_energy": -3.4, "thermal_enthalpy": -2.8, "minus_T_times_entropy": 4.3}, "the_same_rise_by_the_structures'_B3LYP-D4_kJ_per_mol": 50.6}, "rates": [{"celsius": 25, "barrier_by_ωB97M-V_kJ_per_mol": 57.1, "log10_of_the_rate_per_second_with_1_mol_per_L_of_etchant": {"ωB97M-V": 2.8, "PBE0-D3(BJ)": 4.6, "r²SCAN-D4": 4.5, "LC-ωPBE-D3(BJ)": 3.0, "CCSD(T)": 3.9, "ωB97M-V in C-PCM": 3.4}, "log10_of_the_dilute_rate_constant_from_the_separate_reactants_by_ωB97M-V_L_per_mol_s": 5.1}, {"celsius": 80, "barrier_by_ωB97M-V_kJ_per_mol": 58.0, "log10_of_the_rate_per_second_with_1_mol_per_L_of_etchant": {"ωB97M-V": 4.3, "PBE0-D3(BJ)": 5.0, "r²SCAN-D4": 5.7, "LC-ωPBE-D3(BJ)": 3.2, "CCSD(T)": 4.1, "ωB97M-V in C-PCM": 4.8}}], "net_reaction": {"about": "That bond's reaction with the neutral reagent, between separate molecules in the continuum with no explicit water, each at 1 mol/L but for water, which is pure. Against eight measured equilibria, ωB97M-V's net reactions are 28 kJ/mol (109%) too favourable for the four in which HF replaces a borate's OH, and 6 (47%) off on average for the rest. Against the NBS tables (Wagman et al., J. Phys. Chem. Ref. Data 11, Suppl. 2, 1982), ωB97M-V in SMD hydrates a lone HF 14 kJ/mol (43%) too weakly, and a water 4 kJ/mol (16%) too strongly, which by itself makes the side with HF too high.", "smiles": "F + [OH][Ge]([OH])([OH])[O][SiH3] >> O[SiH3] + [OH][Ge]([OH])([OH])[F]", "free_energy_at_25_C_kJ_per_mol": {"ωB97M-V": -21.6, "PBE0-D3(BJ)": -20.3, "r²SCAN-D4": -24.2, "LC-ωPBE-D3(BJ)": -19.8, "CCSD(T)": -17.1, "ωB97M-V in C-PCM": -17.2}, "energy_without_thermal_terms_by_ωB97M-V_kJ_per_mol": -16.5}, "other_saddles_or_held_points": {"about": "These are the structures' own B3LYP-D4 energies, with no thermal terms, above the reactants' complex. None is on the paths above.", "list": [{"between": ["intermediate 1", "an adduct"], "is_a_saddle": true, "energy_kJ_per_mol": 37.5, "changing_bonds_ang": ["Ge–O 2.80"]}, {"between": ["the products' complex", "an adduct"], "is_a_saddle": true, "energy_kJ_per_mol": 58.8, "changing_bonds_ang": ["Ge–O 2.53"]}, {"between": ["the products' complex", "an adduct"], "is_a_saddle": true, "energy_kJ_per_mol": 80.2, "changing_bonds_ang": ["Ge–O 2.02", "O–H 1.27", "O–H 1.09", "O–H 1.15", "O–H 1.37"]}, {"between": ["an adduct", "an adduct"], "is_a_saddle": true, "energy_kJ_per_mol": 80.8, "changing_bonds_ang": ["O–H 1.27", "O–H 1.15", "O–H 1.09", "O–H 1.37"]}]}, "starts_in_the_search": 9844, "series": ["Ge–OSiH₃, with OH or F on the centre, in which what changes is the number of F groups on the centre", "Ge(OH)₃–OSiH₃ with each etchant"], "structures_ang": {"the separate cluster": ["O 1.865 -1.162 -1.121", "Ge 0.266 -0.451 -0.840", "O -0.191 0.815 -1.991", "O -1.086 -1.580 -1.021", "O 0.420 0.152 0.808", "Si -0.483 0.978 1.921", "H 1.944 -1.561 -2.004", "H 0.478 1.516 -2.065", "H -0.996 -2.368 -0.460", "H -0.630 2.396 1.510", "H 0.240 0.899 3.210", "H -1.827 0.366 2.054"], "the reactants' complex": ["O 0.792 0.463 -1.672", "Ge -0.411 -0.231 -0.571", "O -1.331 1.016 0.282", "O 0.284 -1.433 0.537", "O -1.533 -1.117 -1.609", "Si -2.207 -2.623 -1.643", "F 0.406 2.234 1.729", "O 2.010 2.459 -0.291", "O 1.342 -0.021 2.598", "H 1.274 1.215 -1.230", "H -0.712 1.544 0.877", "H 0.712 -0.983 1.317", "H -3.167 -2.643 -2.771", "H -1.165 -3.658 -1.857", "H -2.920 -2.910 -0.374", "H 1.410 2.447 0.509", "H 1.886 3.332 -0.693", "H 2.309 0.024 2.551", "H 1.023 0.882 2.310"], "saddle 1": ["O 0.579 0.357 -1.639", "Ge -0.614 0.032 -0.367", "O -1.698 1.369 0.101", "O -0.149 -1.140 0.885", "O -1.771 -0.966 -1.306", "Si -2.341 -2.502 -1.216", "F 0.738 1.642 0.982", "O 2.485 2.219 -0.795", "O 1.615 -0.011 2.727", "H 1.274 1.013 -1.396", "H -1.136 1.977 0.618", "H 0.501 -0.808 1.548", "H -3.286 -2.695 -2.343", "H -1.244 -3.497 -1.330", "H -3.061 -2.740 0.063", "H 1.870 2.139 -0.013", "H 2.309 3.094 -1.172", "H 2.539 -0.231 2.535", "H 1.392 0.748 2.118"], "intermediate 1": ["O 1.313 -0.453 1.233", "Ge 0.578 1.045 0.520", "O 0.978 1.505 -1.177", "O -0.479 2.083 1.554", "O -0.898 0.075 -0.087", "Si -2.343 -0.229 0.623", "F 2.086 2.026 1.122", "O -0.373 -1.389 -2.327", "O 1.609 -2.520 -0.644", "H 2.164 -0.227 1.641", "H 1.781 2.049 -1.176", "H 0.068 2.714 2.047", "H -3.262 0.936 0.546", "H -2.192 -0.610 2.052", "H -2.972 -1.362 -0.103", "H 0.017 -0.802 -2.990", "H 0.967 -2.218 -1.322", "H -0.584 -0.798 -1.561", "H 1.542 -1.825 0.048"], "saddle 2": ["O -2.264 -0.758 -0.682", "Ge -1.016 -0.148 -1.770", "O -0.712 1.598 -1.824", "O 0.346 -1.227 -2.061", "O 0.264 0.520 0.550", "Si 0.227 1.659 1.697", "F -1.883 -0.294 -3.317", "O 2.394 -0.573 -0.420", "O -0.813 -1.725 1.417", "H -1.855 -1.193 0.112", "H -0.214 1.793 -1.009", "H 1.142 -1.043 -1.491", "H -0.136 3.000 1.141", "H -0.770 1.361 2.770", "H 1.547 1.829 2.379", "H 2.661 -1.306 0.155", "H 1.646 -0.103 0.072", "H -0.279 -2.479 1.124", "H -0.286 -0.911 1.157"], "the products' complex": ["O 1.642 0.714 1.242", "Ge 0.572 -0.746 1.419", "O 0.081 -1.235 3.090", "O 0.096 -1.721 -0.021", "O -1.411 1.104 -1.255", "Si -1.603 0.017 -2.482", "F 2.134 -1.813 1.593", "O 1.103 2.399 -0.915", "O -0.980 0.265 1.177", "H 2.572 0.447 1.321", "H 0.770 -1.803 3.472", "H 0.769 -2.398 -0.186", "H -2.266 0.744 -3.593", "H -2.453 -1.127 -2.068", "H -0.302 -0.502 -2.974", "H 1.350 1.830 -0.151", "H 0.217 2.061 -1.160", "H -1.259 0.763 -0.315", "H -1.032 1.002 1.804"]}, "run_times": ["search by a learned potential (OrbMol-v2) plus a model of solvation, 2 runs (12 to 19 atoms): 72 to 1,350 s each on 16 vCPUs (AMD EPYC).", "convergence of saddles, with the descents to their ends, by B3LYP-D4 in C-PCM water, in PySCF, 6 runs (19 atoms): 267 to 437 s each on 8 vCPUs (AMD EPYC, Intel Xeon).", "relaxation of the lowest candidates by B3LYP-D4 in C-PCM water, in PySCF, 3 runs (19 atoms): 235 to 283 s each on 8 vCPUs (AMD EPYC).", "vibrations by B3LYP-D4 in C-PCM water, in PySCF, 5 runs (19 atoms): 291 to 405 s each on 16 vCPUs (AMD EPYC).", "def2-TZVPD single points in PySCF, in four functionals in SMD water, and in ωB97M-V also in C-PCM and a vacuum, 13 runs (2 to 19 atoms): 11 to 727 s each on 4 vCPUs (AMD EPYC, Intel Xeon).", "relaxation of the lowest candidates by B3LYP-D4 in C-PCM water, in PySCF, 5 runs (2 to 12 atoms): 12 to 307 s each on 4 vCPUs (AMD EPYC, Intel Xeon).", "vibrations by B3LYP-D4 in C-PCM water, in PySCF, 5 runs (2 to 12 atoms): 7 to 275 s each on 4 vCPUs (AMD EPYC).", "search by a learned potential (OrbMol-v2) plus a model of solvation, 4 runs (2 to 8 atoms): 11 to 398 s each on 4 vCPUs (AMD EPYC)."]}